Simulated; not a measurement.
{"formula": "Ag2Al2TeS3", "space_group": "C2", "property": "surface energy and band edges", "of": {"face": "(1 1 0)", "terminations": ["Ag, with S at 0.91 Å beneath it as cut", "S, with Al at 0.35 Å beneath it as cut"]}, "method": {"name": "r²SCAN on a slab, with HSE06 for the band edges that are marked so", "program": "dft", "known_error": "In our tests on ten faces, ionisation energies were on average 0.4 eV off in HSE06 and 0.8 in r²SCAN, and up to 1.1 and 1.7 too low (MgO), and seven faces' affinities 0.3 and 0.4 eV off on average, and up to 0.9 and 1.2; the surface energy is untested."}, "notes": ["The band edges are the crystal's own, and leave out the face's states in the gap, which either side may hold.", "The cut breaks 8.2 Ag–S (2.56 to 2.61 Å) and 2.7 Al–S (2.27 Å) bonds per nm², for the two new faces together.", "The slab's two sides differ, so its energy and stress are their means, and any pair of numbers is in the order of the terminations.", "The slab is bare and stoichiometric. A learned potential (PET-OMat) chose its cut and starting positions, from which r²SCAN relaxed it, with its middle held. A reconstruction may have been missed.", "The values leave out spin–orbit coupling.", "The remaining notes are on the crystal's structure and ground state.", "r²SCAN puts Cu's and Ag's filled d levels too high, so such a compound's gap is typically 0.6 to 1.1 eV too narrow, and can close."], "structure": {"cell": {"a": 12.043, "b": 5.796, "c": 6.028, "beta": 117.45}, "sites": [["Ag", "4c", 0.1412, 0, 0.8708], ["Al", "4c", 0.1313, 0.544, 0.3967], ["Te", "2a", 0, 0.3008, 0], ["S", "2b", 0, 0.7446, 0.5], ["S", "4c", 0.2496, 0.2874, 0.6989]], "relaxed_in": "r²SCAN", "starting_structure": "a calculated one from the Open Quantum Materials Database", "slab": {"atoms": 32, "thickness_A": 20.4, "surface_cell": {"a": 6.03, "b": 6.68, "gamma": 114.5}}}, "values": {"mean_surface_energy_J_per_m2": 0.5, "ionisation_energy_eV": [5.74, 6.14], "electron_affinity_eV": [3.66, 4.07], "ionisation_energy_hse06_eV": [6.09, 6.56], "electron_affinity_hse06_eV": [3.49, 3.96], "filled_surface_states_above_valence_top_eV": 0.48, "mean_tensile_surface_stress_averaged_over_directions_N_per_m": -0.5, "outer_atoms_move_out_from_slab_middle_A": [{"Ag": -0.87}, {"S": -0.06}]}, "ground_state": {"method": "r²SCAN", "program": "dft", "energy_above_hull_meV_per_atom": 49, "magnetic_order": "none"}, "notes_on_the_results": {"notes": ["Relaxing forms new Ag–Ag bonds of 2.83 Å.", "Another cut of this face gives 0.45 J/m², as the mean of its two sides."]}, "run_times": {"this_property": ["The learned potential PET-OMat, first guess at the structure, which DFT may not use (8 atoms): 8 s on 4 vCPUs (Intel Xeon).", "The learned potential PET-OMat, screening and relaxations of candidate slabs, 3 runs (at most 128 atoms): from 53 s (1 face) to 8.1 min (15 faces) on 16 vCPUs (AMD EPYC), summing to 12 min.", "r²SCAN single point, 12 runs (12 k-points, cell with vacuum): from 11 s (24 atoms) to 18 s (32 atoms) on 16 vCPUs (AMD EPYC), summing to 3.0 min.", "r²SCAN single point, 7 runs: from 11 s (8 atoms, 60 k-points) to 22 s (24 atoms, 6 k-points, cell with vacuum) on 4 vCPUs (AMD EPYC), summing to 1.8 min.", "r²SCAN relaxation in a fixed cell, 8 runs (9 k-points, cell with vacuum): from 15 s (24 atoms, 5 steps) to 31 s (32 atoms, 5 steps) on 16 vCPUs (AMD EPYC), summing to 2.9 min.", "r²SCAN single point with band energies, 4 runs (32 atoms, 12 k-points, cell with vacuum): from 40 s (bands at 20 k-points) to 50 s (bands at 29 k-points) on 16 vCPUs (AMD EPYC), summing to 3.1 min.", "r²SCAN single point with band energies, 2 runs (8 atoms, bands at 1 k-point): 9 s (60 k-points) and 9 s (48 k-points) on 4 vCPUs (AMD EPYC).", "HSE06 single point with band energies (8 atoms, 60 k-points, bands at 3 k-points): 30 s on 16 vCPUs (AMD EPYC).", "HSE06 single point, 4 runs (24 atoms, cell with vacuum): from 27 s (4 k-points) to 36 s (6 k-points) on 16 vCPUs (AMD EPYC), summing to 2.0 min.", "Together these used 6.3 vCPU-hours.", "These runs were for 4 cuts of its faces together."]}}